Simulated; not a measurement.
{"formula": "GaAlN2", "space_group": "Pmc2_1", "property": "phonon-limited carrier mobility", "of": {"carriers": "holes"}, "method": {"name": "Iterated Boltzmann equation with all phonons and electron–phonon matrix elements in PBEsol at the structure given, dipoles and quadrupoles included, on bands that our own script fitted to HSE06's, with spin–orbit coupling in the bands but not in the permittivities", "program": "ABINIT 10.8.3, and our DFT code for HSE06's bands", "known_error": "It leaves out defects, dopants and two-phonon scattering, and in our tests on ten mobilities it gave 0.7 to 3.2 times the measured value, and typically 1.7 times."}, "notes": ["The mobility is the ordered model's. Order can split the bands' edges, and scattering by disorder is left out, so the disordered alloy's may be several times lower.", "The conductivity mass is the harmonic mean over three axes.", "Values without an axis are means over directions.", "The acoustic phonons' share is that of the resistivity's mean over directions, on the coarser mesh of wavevectors.", "The remaining notes are on the crystal's structure and ground state.", "The gap in r²SCAN is typically 20 to 30% too narrow, by our tests."], "values": {"drift_mobility_300K_cm2_per_V_s": 39, "drift_mobility_by_axis_300K_cm2_per_V_s": {"a": 41, "b": 27, "c": 51}, "weighted_mobility_300K_cm2_per_V_s": 150, "diffusion_coefficient_300K_cm2_per_s": 1.0, "momentum_relaxation_time_300K_fs": 40, "acoustic_branches_share_of_resistance_to_nearest_5_percent": 40, "conductivity_mass_300K_in_electron_masses": 1.8, "conductivity_mass_by_axis_300K_in_electron_masses": {"a": 1.8, "b": 2.9, "c": 1.2}, "density_of_states_mass_of_all_valleys_300K_in_electron_masses": 2.4, "effective_density_of_states_300K_1e19_per_cm3": 9.5, "modelled_seebeck_coefficient_at_1e18_per_cm3_300K_microvolt_per_K": 590, "modelled_highest_power_factor_300K_microwatt_per_cm_K2": 25, "electronic_permittivity": 4.6, "static_permittivity": 8.8, "highest_phonon_energy_meV": 105}, "structure": {"cell": {"a": 3.145, "b": 5.438, "c": 5.093}, "sites": [["Ga", "2a", 0, 0.1683, 0], ["Al", "2b", 0.5, 0.3342, 0.4995], ["N", "2a", 0, 0.1734, 0.385], ["N", "2b", 0.5, 0.3404, 0.8712]], "relaxed_in": "r²SCAN", "starting_structure": "an ordered model of a disordered alloy, made by putting other elements into a structure from the Materials Project or the Crystallography Open Database and relaxing it with the learned potential PET-OMat"}, "ground_state": {"method": "r²SCAN", "program": "our DFT code", "energy_above_hull_meV_per_atom": 3, "magnetic_order": "none"}, "notes_on_the_results": {"notes": ["The holes lie in one valley at Γ. The band nearest the gap holds 80% of the holes, and the next bands hold the rest.", "The permittivities are PBEsol's, with its gap widened by 1.36 eV, as much as HSE06 widens it between PBEsol's edges. 1/ε∞ − 1/ε₀, together with the polar phonons' energy, sets how strongly those of long wavelength scatter. At shorter wavelengths the scattering keeps more of PBEsol's own screening.", "The Seebeck coefficient and the power factor are from a model with these carriers alone, in which the conductivity is a power of the energy, fitted to the Boltzmann equation's solution. The power factor is the highest within the doping that the model covers, at about 2 × 10²⁰ per cm³. The model leaves out scattering by dopants, screening by their carriers, and phonon drag. In our tests on 19 samples of seven crystals, within the doping that it covers, the model gave 0.3 to 1.4 times the measured Seebeck coefficients, and typically 0.8 times. It gave 1.2 to 6 times four measured power factors. Whether a crystal with so wide a gap can be doped that far isn't calculated.", "With PBEsol's own bands (conductivity mass 1.9 mₑ) and electronic permittivity (5.1), the mobility would be about the same. With a third as many wavevectors for the carriers, the mobility is 8% lower. That is for the mean. The coarser mesh gives 40 along a, 29 along b and 41 along c."]}, "run_times": {"this_property": ["ABINIT, PBEsol search for band valleys with its ground state (8 atoms, bands with spin–orbit coupling): 13 min on 32 vCPUs (AMD EPYC).", "ABINIT, PBEsol DFPT electron–phonon coupling with its ground state and iterative Boltzmann mobilities (8 atoms, 45-point q-mesh, k-meshes up to 36×18×22 near the band edge, bands with spin–orbit coupling): 3.4 h on 60 vCPUs (AMD EPYC)."]}}